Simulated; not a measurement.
{"formula": "Rh5SnB2", "space_group": "Immm", "property": "Bader charges", "method": {"name": "r²SCAN, with Bader's analysis of the density", "program": "our DFT code", "known_error": "In our tests on over 100 crystals, our DFT code's and VASP's mean charges of an element differed by 0.01 e in the median, and by about 0.3 e at most, in perchlorates, where our DFT code's match a calculation with all the electrons."}, "notes": ["A Bader charge is not an oxidation state: in a salt it's usually smaller, and in an alloy it also counts how the atoms share the space.", "Our own script averages the atoms' charges, and gives any maximum of the density on a bond between two like atoms of a non-metal or metalloid to those atoms.", "Electrons between the atoms, as in an electride, count as an atom's unless the density has a maximum there.", "The values leave out spin–orbit coupling."], "values": {"mean_charges_e": {"Rh": -0.19, "Sn": 0.66, "B": 0.15}, "mean_basin_volumes_Å3": {"Rh": 14.9, "Sn": 16.3, "B": 6.5}}, "structure": {"cell": {"a": 3.205, "b": 5.527, "c": 11.726}, "sites": [["Rh", "2a", 0, 0, 0], ["Rh", "8l", 0, 0.2582, 0.3434], ["Sn", "2d", 0.5, 0, 0.5], ["B", "4i", 0, 0, 0.1992]], "relaxed_in": "r²SCAN", "starting_structure": "a calculated one from the Alexandria database"}, "ground_state": {"method": "r²SCAN", "program": "our DFT code", "energy_above_hull_meV_per_atom": 53, "magnetic_order": "none"}, "run_times": {"this_property": ["Our DFT code, r²SCAN single point with Bader charges (8 atoms, 1,024 k-points): 32 s on 4 vCPUs (AMD EPYC)."]}}